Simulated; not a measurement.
{"formula": "AgVO3·H2O", "space_group": "Pnma", "property": "effective masses", "method": {"name": "r²SCAN+rVV10 without spin–orbit coupling or phonons, as the bare bands' conductivity masses, averaged over each edge's carriers at 300 K", "program": "The DFT code and BoltzTraP2 26.3.1"}, "notes": ["The layers lie in the ab plane.", "A carrier's mass is the harmonic mean over directions.", "The distance to the next band is the least at one k-point, among the states within 0.1 eV of the edge.", "Values are capped at 50 mₑ. A heavier mass is only rough, and the interpolation's noise can make it far too light.", "Coordinates of k are in the reciprocal axes of the conventional cell.", "The remaining notes are on the crystal's structure and ground state.", "r²SCAN+rVV10 puts Cu's and Ag's filled d levels too high, so such a compound's gap is typically 0.8 to 1.5 eV too narrow, and can close."], "caution": "Some of these results are doubtful; see the notes after them.", "values": {"electron_mass_mₑ": 9.1, "electron_masses_by_direction_mₑ": {"along b": 4.1, "along a": 12, "along c": "over 50"}, "electron_mass_within_layers_mₑ": 6.2, "electron_density_of_states_mass_mₑ": 15, "effective_density_of_conduction_states_at_300_K_per_cm3": 1.5e+21, "conduction_bottom_at": "near k = (0.46, 0.4, 0)", "distance_to_the_next_conduction_band_eV": 0.0, "hole_mass_mₑ": 15, "hole_masses_by_direction_mₑ": {"along b": 11, "along a": 15, "along c": 25}, "hole_mass_within_layers_mₑ": 13, "hole_density_of_states_mass_mₑ": 18, "effective_density_of_valence_states_at_300_K_per_cm3": 1.8e+21, "valence_top_at": "Γ", "distance_to_the_next_valence_band_eV": 0.0}, "structure": {"cell": {"a": 6.565, "b": 3.69, "c": 15.382}, "sites": [["Ag", "4c", 0.0862, 0.25, 0.0941], ["V", "4c", 0.3804, 0.25, 0.9387], ["O", "4c", 0.0842, 0.25, 0.4685], ["O", "4c", 0.1243, 0.25, 0.9453], ["O", "4c", 0.1994, 0.25, 0.2281], ["O", "4c", 0.4513, 0.25, 0.8372], ["H", "8d", 0.1427, 0.0449, 0.2607]], "relaxed_in": "r²SCAN+rVV10", "starting_structure": "a calculated one from the Materials Project"}, "ground_state": {"method": "r²SCAN+rVV10", "program": "dft", "energy_above_hull_meV_per_atom": 57, "magnetic_order": "none"}, "notes_on_the_results": {"notes": ["Electrons, whose edge lies at a point near k = (0.46, 0.4, 0): 4.12 mₑ along b, 12.2 along a and 190 along c, with a harmonic mean of 9.09. Within the layers the mass runs from 4.12 mₑ along b to 12.2 along a, with a harmonic mean of 6.16. Their density-of-states mass, with all bands and valleys, is 15.4 mₑ. Two bands meet at the edge, to within 5 meV."], "on_the_method": {"known_error": "We have no test on bands as narrow as its electrons' and holes', whose masses depend strongly on the functional, and whose real carriers often hop as small polarons."}}, "run_times": {"this_property": ["r²SCAN+rVV10 single point with band energies, 5 runs (32 atoms, 24 k-points): from 12 s (bands at 36 k-points) to 54 s (bands at 320 k-points) on 16 vCPUs (AMD EPYC), summing to 2.9 min.", "r²SCAN+rVV10 single point with band energies (32 atoms, 24 k-points, bands at 2 k-points): 14 s on 4 vCPUs (AMD EPYC).", "BoltzTraP2, band interpolation and Boltzmann transport (32 atoms, 8 bands, 282 irreducible k-points): 4 s on 4 vCPUs (AMD EPYC).", "Together these used 47 vCPU-minutes."]}}